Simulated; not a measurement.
{"formula": "La2MnRh4Sb3", "space_group": "P-4m2", "property": "band gap", "method": {"name": "HSE06, without phonons or spin–orbit coupling", "program": "dft", "known_error": "In our tests HSE06 closed several narrow gaps, of up to 0.3 eV, and an optical one of 0.75 eV. A zero can also be false where the real crystal has a lower symmetry."}, "notes": ["The run keeps the crystal's symmetry, so it could miss a gap that needs orbitals or charges to order.", "The remaining notes are on the crystal's structure and ground state.", "r²SCAN can give a metal moments that are too large, or that the real one lacks, and can choose the wrong order."], "values": {"band_gap_eV": 0.0}, "structure": {"cell": {"a": 4.433, "c": 10.7}, "sites": [["La", "2g", 0, 0.5, 0.2478], ["Mn", "1a", 0, 0, 0], ["Rh", "1c", 0.5, 0.5, 0.5], ["Rh", "1d", 0, 0, 0.5], ["Rh", "2g", 0, 0.5, 0.8749], ["Sb", "1b", 0.5, 0.5, 0], ["Sb", "2g", 0, 0.5, 0.6338]], "relaxed_in": "r²SCAN", "starting_structure": "a calculated one from the Alexandria database"}, "ground_state": {"method": "r²SCAN", "program": "dft", "energy_above_hull_meV_per_atom": 0, "band_gap_eV": 0.0, "magnetic_order": "ferrimagnetic"}, "notes_on_the_results": {"notes": ["Neither spin has a gap at the Fermi level in HSE06."]}, "run_times": {"this_property": ["HSE06 single point with band energies (40 atoms, 9 k-points, bands at 3 k-points, spin-polarised): 2.9 min on 32 vCPUs (AMD EPYC).", "HSE06 single point (40 atoms, 9 k-points, spin-polarised): 81 s on 32 vCPUs (AMD EPYC).", "Together these used 2.2 vCPU-hours."]}}